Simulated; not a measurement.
{"formula": "FeCr(PO4)2", "space_group": "R3", "property": "band gap", "method": {"name": "HSE06, without phonons or spin–orbit coupling", "program": "dft", "known_error": "In our tests on 44 magnetic insulators of 3d metals, HSE06 missed the measured gap, mostly an edge of absorption, by 0.7 eV on average, and was usually too wide."}, "notes": ["The least direct gap is taken within one spin.", "HSE06's band edges were sought on its k-mesh, at points where the ground state's bands lie at or near their edges, and where its own levels pointed to a narrower gap. So a place that symmetry doesn't fix is usually taken from those bands, and is only rough.", "Excitations within a partly filled d shell can absorb light far below this gap.", "Coordinates of k are in the reciprocal axes of the conventional cell.", "The remaining notes are on the crystal's structure and ground state.", "r²SCAN+U can choose the wrong magnetic order, or give one to a crystal that really has none."], "values": {"band_gap_eV": 3.57, "gap_type": "between opposite spins", "valence_top_at": "near k = (0.27, 0.33, 0.93)", "conduction_bottom_at": "zone-boundary point k = (0, 0.5, 1)", "least_direct_gap_eV": 3.6, "least_direct_gap_at": "zone-boundary point k = (0, 0.5, 1)", "sizes_of_the_largest_moments_within_atomic_spheres_μB": {"Fe": 4.02, "Cr": 2.54}}, "structure": {"cell": {"a": 8.532, "c": 19.987}, "sites": [["Fe", "3a", 0, 0, 0], ["Fe", "3a", 0, 0, 0.2078], ["Fe", "3a", 0, 0, 0.5005], ["Cr", "3a", 0, 0, 0.3537], ["Cr", "3a", 0, 0, 0.7126], ["Cr", "3a", 0, 0, 0.8549], ["P", "9b", 0.0002, 0.7003, 0.1035], ["P", "9b", 0.0365, 0.3692, 0.2712], ["O", "9b", 0.0102, 0.2021, 0.6663], ["O", "9b", 0.0077, 0.1752, 0.283], ["O", "9b", 0.0097, 0.8038, 0.166], ["O", "9b", 0.0064, 0.8332, 0.7822], ["O", "9b", 0.14, 0.4591, 0.2081], ["O", "9b", 0.1397, 0.6802, 0.7081], ["O", "9b", 0.1668, 0.4897, 0.5922], ["O", "9b", 0.1663, 0.6745, 0.0915]], "relaxed_in": "r²SCAN+U (U = 2.5 eV on Fe and 1 eV on Cr)", "starting_structure": "a calculated one from the Materials Project"}, "ground_state": {"method": "r²SCAN+U", "program": "dft", "energy_above_hull_meV_per_atom": 44, "band_gap_eV": 2.11, "magnetic_order": "ferrimagnetic"}, "notes_on_the_results": {"notes": ["The valence top is in the minority spin, and the conduction bottom in the other.", "At their nearest, the two edges' k-points lie 0.20 Å⁻¹ apart."]}, "run_times": {"this_property": ["HSE06 single point with band energies (36 atoms, 3×3×3 k-mesh, bands at 5 k-points, spin-polarised): 1.9 min on 16 vCPUs (AMD EPYC)."]}}